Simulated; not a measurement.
{"formula": "Hf4Ni3Ir", "space_group": "Pm", "property": "relaxed structure and formation energy", "method": {"name": "r²SCAN", "program": "dft", "known_error": "On alloys and other crystals with few anions or none in our tests, it missed measured formation enthalpies by 0.05 eV per atom and volumes by 1.5% on average. Its competing phases and elements may have used any of our builds. Put on one zero, their energies agreed within 0.13 meV per atom in nine of ten, but about one magnetic run in fifty ended in another state."}, "notes": ["A learned potential took the relaxation's first steps, and DFT finished it. No distortion of lower symmetry was looked for, except any that an order of spins or orbitals brings, so the crystal may be unstable against one.", "The values with spin–orbit coupling rest on a further run, with no atom moved. All the others leave it out.", "The hull is built from a list of measured and predicted phases of these elements, in the same method. Most of those were relaxed by a learned potential and then loosely by DFT, which in a few left the potential's cell as it was.", "In our tests the cohesive energies of 22 transition metals missed by 0.4 eV per atom on average, and a compound carries its elements' errors in proportion.", "The states at the Fermi level are averaged over about 0.1 eV.", "A label such as Hf1 counts that element's sites, in the structure's order.", "The formation energy is relative to hcp Hf, ferromagnetic fcc Ni and fcc Ir."], "structure": {"cell": {"a": 5.119, "b": 4.19, "c": 6.204, "beta": 90.08}, "sites": [["Hf", "1a", 0, 0, 0], ["Hf", "1a", 0.2211, 0, 0.505], ["Hf", "1b", 0.4999, 0.5, 0.1361], ["Hf", "1b", 0.7141, 0.5, 0.6477], ["Ni", "1a", 0.5021, 0, 0.8574], ["Ni", "1a", 0.6996, 0, 0.3735], ["Ni", "1b", 0.2141, 0.5, 0.7816], ["Ir", "1b", 0.0101, 0.5, 0.2826]], "relaxed_in": "r²SCAN", "before_relaxation": {"source": "a guess, made by putting other elements into another crystal's structure, and relaxing or resizing it with learned potentials", "space_group": "Pm", "cell": {"a": 5.16, "b": 4.195, "c": 6.081, "beta": 90.54}, "sites": [["Hf", "1a", 0, 0, 0], ["Hf", "1a", 0.2218, 0, 0.5054], ["Hf", "1b", 0.5028, 0.5, 0.1413], ["Hf", "1b", 0.7146, 0.5, 0.6484], ["Ni", "1a", 0.507, 0, 0.8605], ["Ni", "1a", 0.695, 0, 0.3723], ["Ni", "1b", 0.2067, 0.5, 0.7854], ["Ir", "1b", 0.0163, 0.5, 0.2819]]}}, "values": {"formation_energy_eV_per_atom": -0.626, "energy_above_hull_meV_per_atom": 14, "cohesive_energy_eV_per_atom": 6.44, "band_gap_eV": 0.0, "states_at_fermi_level_per_eV_per_atom": 0.63, "unenhanced_sommerfeld_coefficient_mJ_per_K2_per_mol_of_atoms": 1.49, "density_g_per_cm3": 13.51, "volume_Å3_per_atom": 16.63, "magnetic_order": "none", "formation_energy_with_spin_orbit_eV_per_atom": -0.634, "band_gap_with_spin_orbit_eV": 0.0, "states_at_fermi_level_with_spin_orbit_per_eV_per_atom": 0.64, "dimensions_of_bonding": 3, "is_polar": true, "nearest_neighbours_Å": {"Hf–Ni": 2.58, "Ni–Ni": 2.6, "Hf–Ir": 2.67}, "neighbours": {"Hf1 and Hf3": "5 Ni at 2.64 to 2.78 Å, 2 Ir at 2.67 to 2.76 Å and 8 Hf at 3.22 to 3.42 Å", "Hf2": "5 Ni at 2.58 to 2.79 Å, 2 Ir at 2.73 Å and 8 Hf at 3.27 to 3.45 Å", "Hf4": "6 Ni (4 at 2.69 and 2 at 2.70 Å), 1 Ir at 2.73 Å and 8 Hf at 3.22 to 3.45 Å", "Ni1": "3 Ni (2 at 2.60 and 1 at 3.17 Å) and 7 Hf at 2.62 to 2.72 Å", "Ni2": "7 Hf at 2.58 to 2.79 Å, 2 Ir at 2.69 Å and 1 Ni at 3.17 Å", "Ni3": "2 Ni at 2.60 Å and 7 Hf at 2.64 to 2.73 Å", "Ir": "7 Hf (1 at 2.67, 5 at 2.73 and 1 at 2.76 Å) and 2 Ni at 2.69 Å"}, "lowest_mixture_of_other_formulas": [{"formula": "HfNi", "space_group": "Cmcm", "share_of_atoms": 0.5, "formation_energy_eV_per_atom": -0.5, "structure_is_from": "the Materials Project"}, {"formula": "Hf2NiIr", "space_group": "P2_1/m", "share_of_atoms": 0.5, "formation_energy_eV_per_atom": -0.779, "structure_is_by_analogy": true}], "energy_above_that_mixture_meV_per_atom": 14}, "notes_on_the_results": {"notes": ["Another structure of this formula, one from Alexandria in space group Pmm2, lies 2 meV per atom below the crystal, which counts as a tie, and has nearly the same volume.", "The relaxed crystal is itself among the listed phases, one built by analogy with a form of Ni₃IrGe₄.", "No lower state came from starting with parallel or opposed spins."]}, "run_times": {"relaxation_and_ground_state": ["The learned potential PET-OMat, first guess at the structure, which DFT may not use (8 atoms): 6 s on 4 vCPUs (AMD EPYC).", "r²SCAN single point, 9 runs (8 atoms): from 19 s (240 k-points, light settings) to 48 s (240 k-points, spin-polarised, light settings) on 4 vCPUs (AMD EPYC), summing to 5.3 min.", "r²SCAN single point, 3 runs: from 17 s (8 atoms, 640 k-points) to 35 s (16 atoms, 140 k-points, spin-polarised, light settings) on 16 vCPUs (AMD EPYC), summing to 83 s.", "r²SCAN relaxation (8 atoms, 294 k-points, 7 steps): 23 s on 16 vCPUs (AMD EPYC).", "r²SCAN single point with band energies (8 atoms, 320 k-points, bands at 430 k-points): 40 s on 16 vCPUs (Intel Xeon).", "r²SCAN single point with density of states (8 atoms, 168 k-points, 1,344-point k-mesh for the density of states): 19 s on 16 vCPUs (AMD EPYC).", "r²SCAN+SOC single point with density of states (8 atoms, 168 k-points, 1,344-point k-mesh for the density of states): 53 s on 16 vCPUs (AMD EPYC).", "Together these used 80 vCPU-minutes."]}}